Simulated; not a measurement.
{"formula": "ScNb(PO4)2(SO4)", "space_group": "Cc", "property": "band gap under pressure", "method": {"name": "r²SCAN, from cells of slightly less and more volume with the shape and atoms relaxed, at 0 K", "program": "dft", "known_error": "In our tests of r²SCAN on nine mostly stiff crystals without moments, the gap's dE/d ln V was on average 1.0 eV from the measured one and its dE/dP 7 meV per GPa, though a soft crystal's error per GPa can be many times that."}, "notes": ["The remaining notes are on the crystal's structure and ground state.", "In a wide-gap oxide of Ti, V, Nb, Ta, Mo or W, the gap in r²SCAN is typically 0 to 15% below the measured edge of absorption, by our tests."], "caution": "Some of these results are doubtful; see the notes after them.", "values": {"gap_slope_with_pressure_meV_per_GPa": null, "gap_slope_with_log_volume_eV": null, "least_direct_gap_slope_with_log_volume_eV": null, "hydrostatic_bulk_modulus_GPa": null}, "structure": {"cell": {"a": 15.197, "b": 8.767, "c": 9.081, "beta": 124.87}, "sites": [["Sc", "4a", -0.0062, 0.2487, -0.0106], ["Nb", "4a", 0.2137, 0.2601, 0.6395], ["P", "4a", 0.1073, 0.469, 0.8155], ["P", "4a", 0.4616, 0.3885, 0.8085], ["S", "4a", 0.2469, 0.0957, 0.3241], ["O", "4a", 0.053, 0.3593, 0.8646], ["O", "4a", 0.034, 0.4347, 0.1552], ["O", "4a", 0.0663, 0.1876, 0.4713], ["O", "4a", 0.1502, 0.1646, 0.1742], ["O", "4a", 0.1876, 0.4266, 0.4808], ["O", "4a", 0.1824, 0.3759, 0.7799], ["O", "4a", 0.2559, 0.1194, 0.4941], ["O", "4a", 0.2425, 0.0734, 0.7972], ["O", "4a", 0.3395, 0.1546, 0.3338], ["O", "4a", 0.3653, 0.305, 0.7942], ["O", "4a", 0.459, 0.4455, 0.3451], ["O", "4a", 0.4521, 0.3606, 0.6375]], "relaxed_in": "r²SCAN", "starting_structure": "a calculated one from the Materials Project"}, "ground_state": {"method": "r²SCAN", "program": "dft", "energy_above_hull_meV_per_atom": 29, "band_gap_eV": 3.07, "magnetic_order": "none"}, "notes_on_the_results": {"notes": ["Under pressure the structure rearranges, with atoms moving by up to 0.17 Å, so the numbers that follow may be far off, and don't count as results. With 2% less and more volume (steps of 0.02 in ln V), and the shape and atoms relaxed, the pressure changes by +0.75 and −1.13 GPa, which is a bulk modulus of 47.1 GPa. Each 1% of volume changes a by −0.02%, b by −0.01% and c by 0.52%, and the angles too. The r²SCAN gap changes by +37 meV when squeezed and by −33 meV when stretched, so dE/d ln V is −1.74 eV and dE/dP is 37.0 meV per GPa. The gap stays direct, so the least direct gap has nearly the same slope.", "Its elastic constants didn't settle whether the structure is mechanically stable, and these results are for it with its symmetry kept."]}, "run_times": {"this_property": ["r²SCAN relaxation in a fixed cell, 9 runs (34 atoms, 72 k-points): from 33 s (2 steps) to 96 s (7 steps) on 16 vCPUs (AMD EPYC), summing to 10 min.", "r²SCAN single point with band energies, 3 runs (34 atoms, 3×3×3 k-mesh, bands at 34 k-points): 21 to 25 s each on 16 vCPUs (AMD EPYC), summing to 67 s.", "Together these used 3.0 vCPU-hours."]}}